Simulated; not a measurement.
{"formula": "CsYbBr3", "space_group": "Pm-3m", "property": "Seebeck coefficient against doping and temperature", "of": {"carriers": "electrons"}, "method": {"name": "Boltzmann equation at a constant relaxation time, on r²SCAN's bands with spin–orbit coupling and without rVV10", "program": "The DFT code and BoltzTraP2 26.3.1", "known_error": "In our tests on 18 doped crystals with gaps under 1 eV in r²SCAN, it missed 76 measured coefficients by 24 μV/K in the median, and nine in ten by under 100."}, "notes": ["BoltzTraP2 interpolated the bands from 38 k-points that symmetry leaves distinct, and misses further points near the edges by about 1 meV.", "The undoped values hang on the gap, and the coefficient above all on the assumption that electrons and holes have the same relaxation time. At 300 K they hold only for a perfect crystal, since a real one's defects can outnumber so few carriers. At 300 K the coefficient can be tens of μV/K off, since the sums count no state over 18 kT from the Fermi level.", "Each mass is that of one parabolic band with as many electrons and the same conductivity or Seebeck coefficient. Those are of the electrons alone, and count the undoped crystal's own among them.", "While one sign of carrier conducts, the coefficient depends on how the relaxation time changes with energy, and not on its length. The second set of values has scattering in proportion to the density of states, which in doped crystals missed measurements by more, nearly always falling short, and sometimes had the wrong sign.", "Doping only moves the Fermi level in the static crystal's bands, which is crude at 10²¹ per cm³. Phonon drag and polarons are left out, and whether the crystal can be so doped or so heated isn't calculated.", "The remaining notes are on the crystal's structure and ground state.", "r²SCAN binds trivalent Yb too weakly, by about 0.6 eV for each Yb atom beyond its usual error, and divalent YbCl₂ by 0.4, in our tests against measurement.", "r²SCAN puts ytterbium's filled 4f states too high, so the real gap may be much wider than r²SCAN's.", "With spin–orbit coupling a gap in r²SCAN+rVV10 is usually too narrow, so it needn't be nearer the real one than the gap without."], "caution": "Some of these results are doubtful; see the notes after them.", "structure": {"cell": {"a": 5.651}, "sites": [["Cs", "1a", 0, 0, 0], ["Yb", "1b", 0.5, 0.5, 0.5], ["Br", "3c", 0, 0.5, 0.5]], "relaxed_in": "r²SCAN+rVV10", "starting_structure": "a calculated one from the Materials Project"}, "values": {"net_doping_per_cm3": [1e+18, 1e+19, 1e+20, 1e+21], "seebeck_coefficient_microvolt_per_K": {"300 K": [-346, -163, -54, -45], "600 K": [-301, -245, -128, -86], "900 K": [-253, -247, -198, -118]}, "seebeck_coefficient_with_scattering_by_density_of_states_microvolt_per_K": {"300 K": [-294, -120, 4, -16], "600 K": [-237, -177, -26, -23], "900 K": [-138, -130, -63, -27]}, "conductivity_over_relaxation_time_1e18_per_ohm_m_s": {"300 K": [0.086, 0.84, 7.1, 47], "600 K": [0.44, 0.92, 6.6, 47], "900 K": [2.4, 2.7, 6.5, 46]}, "undoped_seebeck_coefficient_microvolt_per_K": {"300 K": -648, "600 K": -308, "900 K": -254}, "undoped_seebeck_coefficient_with_scattering_by_density_of_states_microvolt_per_K": {"300 K": -613, "600 K": -244, "900 K": -139}, "undoped_conductivity_over_relaxation_time_1e18_per_ohm_m_s": {"300 K": 0.0021, "600 K": 0.4, "900 K": 2.4}, "undoped_carriers_of_each_sign_per_cm3": {"300 K": 2.4e+16, "600 K": 5.1e+18, "900 K": 3.7e+19}, "fermi_level_above_the_conduction_band_bottom_eV": {"300 K": [-0.04, 0.04, 0.22, 0.47], "600 K": [-0.04, 0.01, 0.18, 0.46], "900 K": [0.03, 0.04, 0.14, 0.44]}, "conductivity_mass_in_electron_masses": {"300 K": [0.33, 0.34, 0.4, 0.6], "600 K": [0.36, 0.36, 0.43, 0.6], "900 K": [0.43, 0.44, 0.47, 0.61]}, "seebeck_mass_in_electron_masses": {"300 K": [0.32, 0.32, 0.39, 1.5], "600 K": [0.36, 0.37, 0.53, 1.5], "900 K": [0.57, 0.58, 0.72, 1.5]}, "highest_power_factor_over_relaxation_time_1e10_W_per_m_K2_s": {"300 K": 9.7, "600 K": 34, "900 K": 64}, "doping_at_that_power_factor_per_cm3": {"300 K": 1e+21, "600 K": 1e+21, "900 K": 1e+21}, "seebeck_coefficient_at_that_power_factor_microvolt_per_K": {"300 K": -45, "600 K": -86, "900 K": -118}, "with_a_coefficient_of_at_least_100_microvolt_per_K": {"highest_power_factor_over_relaxation_time_1e10_W_per_m_K2_s": {"300 K": 2.3, "600 K": 29}, "doping_at_that_power_factor_per_cm3": {"300 K": 2e+19, "600 K": 6e+20}, "seebeck_coefficient_at_that_power_factor_microvolt_per_K": {"300 K": -130, "600 K": -101}}, "gap_of_these_bands_eV": 0.44}, "ground_state": {"method": "r²SCAN+rVV10", "program": "dft", "energy_above_hull_meV_per_atom": 0, "magnetic_order": "none"}, "notes_on_the_results": {"notes": ["The undoped crystal's own electrons and holes change the coefficient by 10 μV/K or more up to 10¹⁹ per cm³ at 600 K and up to 10¹⁹ at 900 K, and the second set's often at heavier doping and lower temperature too. Those values hang on the gap, and on giving electrons and holes the same relaxation time. r²SCAN usually makes a gap too narrow. HSE06 gives these bands a gap of 2.36 eV.", "The bands have a gap of 0.44 eV, against a gap of 0.98 eV without spin–orbit coupling. r²SCAN puts empty f bands too low and filled ones too high, so these results would be unreliable if the narrow f bands of Yb lay near a band edge, which this calculation doesn't tell.", "Within 0.3 eV of their bottom, the conduction bands have minima at Γ (one valley) and at Γ (one valley, shared by 2 bands, 0.26 eV higher).", "The highest power factor is sought among the dopings of 10¹⁷ to 10²¹ per cm³ that give the coefficient the carriers' own sign, and leave the Fermi level within 0.5 eV of the gap. At 300, 600 and 900 K it is still rising at one of those limits. At 300 and 600 K its coefficient is under 100 μV/K in size, so the carriers' own conduction of heat would leave a poor thermoelectric."]}, "run_times": {"this_property": ["r²SCAN single point, 2 runs (5 atoms): 4 s (54 k-points) and 5 s (256 k-points) on 4 vCPUs (AMD EPYC).", "r²SCAN single point with band energies, 2 runs (5 atoms, 128 k-points): 4 s (bands at 2 k-points) and 9 s (bands at 48 k-points) on 4 vCPUs (AMD EPYC).", "r²SCAN+SOC single point with band energies, 3 runs (5 atoms, 5×5×5 k-mesh): from 11 s (bands at 8 k-points) to 17 s (bands at 31 k-points) on 4 vCPUs (AMD EPYC), summing to 41 s.", "BoltzTraP2, band interpolation and Boltzmann transport (5 atoms, 9 bands, 38 irreducible k-points): 4 s on 4 vCPUs (AMD EPYC).", "BoltzTraP2, band interpolation and search for valleys (5 atoms, 9 bands, 38 irreducible k-points): 3 s on 4 vCPUs (AMD EPYC).", "Together these used 4.7 vCPU-minutes."]}}